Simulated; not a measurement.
{"what": "The passage of one Zn atom through monolayer 1H-MoS₂ with two S vacancies, one in each face and as close as they can be.", "series": ["Metals through monolayer 1H-MoS₂ with two S vacancies, one in each face and as close as they can be (the metal changes)", "Zn through openings in monolayer 1H-MoS₂ (the opening changes)", "Zn through sheets with two chalcogen vacancies, one in each face and as close as they can be (the sheet changes)"], "method": "Plane-wave PAW DFT in our DFT code, with a smooth cutoff about 450 eV, Gaussian smearing of 0.01 eV, a dipole correction and a search for lower electronic states at each minimum and top. Structures, and every value that names no other method, are from r²SCAN+rVV10 on Γ alone, at its own lattice constant. The values of HSE06+rVV10, rev-vdW-DF2, RPBE are single points at those structures, and not their own minima or saddles. HSE06's rVV10 has our DFT code's own fitted damping. RPBE has no dispersion. Each value under energies includes the change that r²SCAN+rVV10 gave on a Γ-centred 3×3 k-mesh. The periodic cell is neutral, with one guest, and the sheet free-standing, with no substrate, metal film or field. Energies are static, with no zero-point or thermal terms, and with collinear spin and no spin–orbit coupling.", "search": "The learned potential PET-MAD-S 1.6 proposed the structures: it dropped the atom on up to ten spots of each face (or of one, where they're alike) and put it at 16 random places in the sheet, all within 2.4 Å of the defect's middle, and relaxed 12 ways through, of which 3 had their minima relaxed in DFT. The minima and tops given here were then relaxed in r²SCAN+rVV10, with every atom free and the cell fixed, the tops by a climbing elastic band. The atom was also dropped into the widest channel in r²SCAN+rVV10 itself. The path is the lowest over all those hops, which may be joined through copies by symmetry. Hops that looked far lower than the highest weren't climbed. No path was tried on which the atom stays behind in place of one of the sheet's, so a lower route may exist.", "lab_check": "The barriers are unchecked, as we found no measured one for a metal's passage through a known opening. Against related measurements, mostly on supported sheets or bulk crystals, r²SCAN+rVV10 missed two of our marks. Taking a top under the free atom's energy plus 0.3 eV as passable, it gave 4 of 5 reported outcomes (3 of them inferred with DFT's help), but not the only one that was blocked, Au at bilayer silica. For K on graphene it gave a binding 46% (0.46 eV) stronger, and a height just over 7% lower, than those on graphite, against marks of 25% and 7%. It met our marks on 6 bond lengths in graphene's holes (1.2% off on average; 4 are EXAFS fits of N-doped carbon powders) and on adatoms' sites and magnetism (5 of 6 right, but not Co's site).", "known_errors": "The search can miss a lower path or minimum. A second one, with other random starts and twice the effort, moved 5 of 58 random cases' barriers by over 0.1 eV: one down by 0.4 eV (53%), and four up by 8 to 14%. Another learned potential led DFT to a barrier over 0.1 eV lower in 2 of 27 (by 4 to 5%), and to such a deeper minimum in 1 of 28 (by 7% of its binding). Cells about twice as large moved 10 barriers by 0.05 eV on average (1.5% of their mean, but 45% of the smallest), and their binding energies by up to 7%, though the cases that depend most on the k-mesh weren't among them. In 4 cases VASP, on the same structures, differed by up to 0.02 eV in the barrier (at most 8%) and up to 0.13 eV in the binding energy (29% of that one).", "definitions": "A minimum counts if the guest has pulled none of the sheet's atoms from its place and lies within 3.2 Å of the defect's axis, or else only where no other was found. A landing is the lowest such one that an atom dropped from that side relaxed into, which can lie within the sheet, or at which the proposed paths stopped at over 2.1 Å from the middle on that side, if the way from there has the same top. A barrier is the path's top over that landing, so it leaves out the energy to get away again afterwards. The binding energy is the free atom's and the empty sheet's, less that of the deepest minimum that counts, which needn't lie on the path. A height is over the sheet's middle plane, as that lies about the atom. The solid metal is hcp Zn.", "empty_sheet": {"cell": "Mo27S52", "unstrained_lattice_constant_A": 3.172, "faces_are_alike": true, "widest_straight_channel_radius_to_the_nuclei_A": 1.73, "cell_moment_muB": {"r²SCAN+rVV10": 0.0, "HSE06+rVV10": 0.0, "rev-vdW-DF2": 0.0, "RPBE": 0.0}, "highest_filled_and_lowest_empty_level_from_the_upper_vacuum_eV": {"r²SCAN+rVV10": [-6.07, -4.88], "HSE06+rVV10": [-6.38, -4.7]}, "about": "This is the lowest form that was found from starts near the plain cut. One whose atoms have hopped to other sites could be lower.", "largest_move_as_the_opening_relaxed_A": 0.18}, "free_atom_moment_muB": {"r²SCAN+rVV10": 0.0, "HSE06+rVV10": 0.0, "rev-vdW-DF2": 0.0, "RPBE": 0.0}, "outcome": "In r²SCAN+rVV10 the cell's moment is 2 μB at the upper landing and 0 at the top, so the barrier assumes that the spin changes freely on the way.", "energies": {"barrier_from_above_eV": {"r²SCAN+rVV10": 2.83, "HSE06+rVV10": 2.65, "rev-vdW-DF2": 2.77, "RPBE": 3.04}, "binding_energy_eV": {"r²SCAN+rVV10": 0.64, "HSE06+rVV10": 0.94, "rev-vdW-DF2": 0.09, "RPBE": -0.41}, "top_over_the_free_atom_eV": {"r²SCAN+rVV10": 2.19, "HSE06+rVV10": 1.71, "rev-vdW-DF2": 2.68, "RPBE": 3.46}, "deepest_minimum_over_the_solid_metal_eV": {"r²SCAN+rVV10": 1.05}, "top_over_the_solid_metal_eV": {"r²SCAN+rVV10": 3.87}, "deepest_minimum_over_an_adatom_on_the_perfect_sheet_eV": {"r²SCAN+rVV10": -0.45, "HSE06+rVV10": -0.73, "rev-vdW-DF2": 0.06, "RPBE": 0.26}, "top_over_an_adatom_on_the_perfect_sheet_eV": {"r²SCAN+rVV10": 2.38, "HSE06+rVV10": 1.92, "rev-vdW-DF2": 2.83, "RPBE": 3.3}}, "agreement": {"barrier_from_above": "The 4 functionals span 0.39 eV (14% of r²SCAN+rVV10's value), and agree on the sign.", "binding_energy": "The 4 functionals span 1.35 eV (211% of r²SCAN+rVV10's value), and differ in sign.", "top_over_the_free_atom": "The 4 functionals span 1.75 eV (80% of r²SCAN+rVV10's value), and agree on the sign."}, "rates": {"about": "log₁₀ of the passages a second of an atom at the upper landing, by Arrhenius's law with an assumed, and not calculated, attempt frequency of 10¹³ per second. It leaves out getting away on the far side, and the atom's leaving by easier ways.", "at_100_C": {"r²SCAN+rVV10": -25.2, "HSE06+rVV10": -22.8, "rev-vdW-DF2": -24.4, "RPBE": -28.1, "spread_in_decades": 5.3}, "at_400_C": {"r²SCAN+rVV10": -8.2, "HSE06+rVV10": -6.8, "rev-vdW-DF2": -7.7, "RPBE": -9.8, "spread_in_decades": 2.9}}, "landing_from_above": {"height_A": 1.9, "nearest_neighbours_A": {"Mo": [2.6, 2.6, 2.6]}, "guest_hirshfeld_moment_muB": 0.16, "guest_bader_charge_e": 0.36, "largest_move_of_a_sheet_atom_A": 0.13, "cell_moment_muB": {"r²SCAN+rVV10": 2.0, "HSE06+rVV10": 2.0, "rev-vdW-DF2": 2.0, "RPBE": 2.0}, "highest_filled_and_lowest_empty_level_from_the_upper_vacuum_eV": {"r²SCAN+rVV10": [-5.33, -4.6], "HSE06+rVV10": [-5.71, -4.4]}}, "top_of_the_path": {"height_A": -0.0, "nearest_neighbours_A": {"Mo": [2.38, 2.46, 2.56, 2.92]}, "guest_hirshfeld_moment_muB": 0.02, "guest_bader_charge_e": 0.03, "sheet_bonds_made": ["Mo–S from 4.14 to 2.56 Å", "Mo–S from 4.14 to 2.56 Å"], "largest_move_of_a_sheet_atom_A": 1.59, "cell_moment_muB": {"r²SCAN+rVV10": 0.0, "HSE06+rVV10": 0.0, "rev-vdW-DF2": 0.0, "RPBE": 0.0}, "highest_filled_and_lowest_empty_level_from_the_upper_vacuum_eV": {"r²SCAN+rVV10": [-5.63, -4.93], "HSE06+rVV10": [-6.11, -4.83]}, "energy_of_bending_the_sheet_alone_eV": 4.6}, "path": {"about": "From above to below, in r²SCAN+rVV10, without the finer mesh. Energies count from the landing from above, and the images' include the smearing's entropy.", "steps": [{"minimum_eV": 0.0, "height_A": 1.9, "nearest_neighbours_A": {"Mo": [2.6, 2.6, 2.6]}}, {"hop": "climbed", "top_eV": 2.8, "images_height_A": [1.9, 1.79, 1.47, 0.88, -0.0, -1.02, -1.49, -1.84, -1.9], "images_eV": [0.0, 0.23, 2.44, 2.5, 2.8, 2.46, 2.32, 0.1, 0.0], "images_cell_moment_muB": [2.0, 0.0, 0.0, 0.0, 0.0, 0.0, 0.0, 0.0, 2.0]}, {"minimum_eV": 0.0, "height_A": -1.9, "nearest_neighbours_A": {"Mo": [2.6, 2.6, 2.6]}}], "crosses_this_far_from_the_axis_A": 0.9, "higher_paths_tops_eV": [3.28, 3.28]}, "structures": {"about": "Cartesian positions in Å, from r²SCAN+rVV10, of the guest and of 24 of the sheet's atoms about its way.", "cell": [[14.276, 8.242, 0.0], [-14.276, 8.242, 0.0], [0.0, 0.0, 17.0]], "empty": ["Mo 3.12 -1.80 0.00", "Mo 1.43 0.82 0.00", "S 3.05 0.02 1.55", "S 3.05 0.02 -1.55", "S -4.75 2.74 1.55", "S -4.75 2.74 -1.55", "Mo 4.71 0.92 0.00", "Mo -1.43 0.82 0.00", "Mo -3.15 3.62 0.00", "S -1.54 2.63 1.55", "S -1.54 2.63 -1.55", "Mo 0.00 3.60 0.00", "S 1.54 2.63 1.55", "S 1.54 2.63 -1.55", "Mo 3.15 3.62 0.00", "Mo -3.12 -1.80 0.00", "S -1.51 -2.65 1.55", "S -1.51 -2.65 -1.55", "Mo 0.00 -1.65 0.00", "S 1.51 -2.65 1.55", "S 1.51 -2.65 -1.55", "Mo -4.71 0.92 0.00", "S -3.05 0.02 1.55", "S -3.05 0.02 -1.55"], "landing_from_above": ["Zn 0.00 0.00 1.91", "Mo 3.14 -1.81 0.02", "Mo 1.54 0.89 0.01", "S 3.12 0.02 1.57", "S 3.10 0.00 -1.55", "S -4.76 2.75 1.55", "S -4.75 2.74 -1.56", "Mo 4.74 0.92 0.00", "Mo -1.54 0.89 0.01", "Mo -3.16 3.65 0.00", "S -1.58 2.70 1.57", "S -1.55 2.69 -1.55", "Mo 0.00 3.63 0.02", "S 1.58 2.70 1.57", "S 1.55 2.69 -1.55", "Mo 3.16 3.65 0.00", "Mo -3.14 -1.81 0.02", "S -1.55 -2.71 1.57", "S -1.55 -2.68 -1.55", "Mo 0.00 -1.78 0.01", "S 1.55 -2.71 1.57", "S 1.55 -2.68 -1.55", "Mo -4.74 0.92 0.00", "S -3.12 0.02 1.57", "S -3.10 0.00 -1.55"], "top_of_the_path": ["Zn -0.53 0.77 0.00", "Mo 3.24 -1.82 0.00", "Mo 1.86 0.84 0.00", "S 3.29 -0.05 1.61", "S 3.29 -0.05 -1.61", "S -4.61 2.64 1.48", "S -4.61 2.64 -1.48", "Mo 4.86 0.85 0.00", "Mo -2.89 1.46 0.00", "Mo -3.02 3.95 0.00", "S -1.52 2.73 1.56", "S -1.52 2.73 -1.56", "Mo 0.13 3.61 0.00", "S 1.67 2.66 1.57", "S 1.67 2.66 -1.57", "Mo 3.21 3.63 0.00", "Mo -3.20 -1.81 0.00", "S -1.49 -2.57 1.53", "S -1.49 -2.57 -1.53", "Mo 0.17 -1.69 0.00", "S 1.62 -2.64 1.58", "S 1.62 -2.64 -1.58", "Mo -5.17 0.62 0.00", "S -3.50 -0.12 1.64", "S -3.50 -0.12 -1.64"]}, "run_times": ["relaxation with r²SCAN+rVV10 in our DFT code (3 atoms): 6 s on 8 vCPUs (AMD EPYC).", "starting structures, relaxed by the learned potential PET-MAD-S 1.6 (79 atoms): 47 s on 4 vCPUs (AMD EPYC).", "r²SCAN+rVV10 relaxations in our DFT code, with searches for lower electronic states, 17 runs (79 to 80 atoms): 88 to 797 s each on 16 vCPUs (AMD EPYC).", "a search for resting places and paths, by the learned potential PET-MAD-S 1.6 (80 atoms): 1,156 s on 8 vCPUs (AMD EPYC).", "r²SCAN+rVV10 climbing elastic band in our DFT code, with a search for lower electronic states at its top, 3 runs (80 atoms): 1,782 to 2,366 s each on 16 vCPUs (AMD EPYC).", "single points in our DFT code, with searches for lower electronic states, by r²SCAN+rVV10, rev-vdW-DF2, RPBE, 4 runs (1 to 80 atoms): 27 to 1,114 s each on 16 vCPUs (AMD EPYC).", "HSE06+rVV10 single point in our DFT code, started from r²SCAN+rVV10's, with searches for lower electronic states, 3 runs (1 to 80 atoms): 12 to 35 s each on one H200.", "single points in our DFT code, with searches for lower electronic states, by r²SCAN+rVV10 (79 atoms): 216 s on 16 vCPUs (AMD EPYC).", "HSE06+rVV10 single point in our DFT code, started from r²SCAN+rVV10's, with searches for lower electronic states (79 atoms): 34 s on one H100.", "r²SCAN+rVV10 relaxation of the solid metal in our DFT code (2 atoms): 20 s on 8 vCPUs (AMD EPYC)."]}